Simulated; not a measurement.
{"formula": "CdSiAsP", "space_group": "I2_12_12_1", "property": "surface energy and band edges", "of": {"face": "(0 0 1)", "termination": "half a plane of As, with CdSi at 1.40 Å beneath it as cut"}, "method": {"name": "r²SCAN on a slab, with HSE06 for the band edges that are marked so", "program": "dft", "known_error": "In our tests on ten faces, ionisation energies were on average 0.4 eV off in HSE06 and 0.8 in r²SCAN, and up to 1.1 and 1.7 too low (MgO), and seven faces' affinities 0.3 and 0.4 eV off on average, and up to 0.9 and 1.2; the surface energy is untested."}, "notes": ["The band edges are the crystal's own, and leave out the face's states in the gap.", "The cut leaves half of one plane on each side, and a face that ends in a whole plane can have very different values.", "The cut breaks 5.9 Cd–As (2.63 Å) and 5.9 Si–As (2.35 Å) bonds per nm², for the two new faces together.", "The slab is bare and stoichiometric. A learned potential (PET-OMat) chose its cut and starting positions, from which r²SCAN relaxed it, with its middle held. A reconstruction may have been missed.", "The remaining notes are on the crystal's structure and ground state.", "The gap in r²SCAN is typically 20 to 30% too narrow, by our tests."], "caution": "Some of these results are doubtful; see the notes after them.", "values": {"surface_energy_J_per_m2": 0.9, "ionisation_energy_eV": 5.55, "electron_affinity_eV": 4.06, "ionisation_energy_hse06_eV": 5.77, "electron_affinity_hse06_eV": 3.93, "gap_at_face_eV": 1.06, "empty_surface_states_below_conduction_bottom_eV": 0.43, "tensile_surface_stress_averaged_over_directions_N_per_m": 1.4, "outer_atoms_move_out_from_slab_middle_A": {"As": 0.14}}, "structure": {"cell": {"a": 5.766, "b": 5.846, "c": 10.705}, "sites": [["Cd", "4c", 0, 0.25, 0.1173], ["Si", "4c", 0, 0.25, 0.6208], ["As", "4a", 0.2884, 0, 0.25], ["P", "4b", 0.25, 0.5485, 0]], "relaxed_in": "r²SCAN", "starting_structure": "a calculated one, made by putting other elements into a structure from the Materials Project or the Crystallography Open Database and relaxing it with the learned potential PET-OMat", "slab": {"atoms": 64, "thickness_A": 21.4, "surface_cell": {"a": 5.85, "b": 11.53, "gamma": 90.0}}}, "ground_state": {"method": "r²SCAN", "program": "dft", "energy_above_hull_meV_per_atom": 6, "magnetic_order": "none"}, "notes_on_the_results": {"notes": ["Relaxing forms new As–As bonds of 2.53 Å.", "It moves Si atoms by up to 1.1 Å, so the values are of a face that has rearranged, and may no longer end as it was cut.", "Another cut of this face, which the learned potential puts about as low or lower, wasn't calculated to the end or failed a check."]}, "run_times": {"this_property": ["The learned potential PET-OMat, first guess at the structure, which DFT may not use (8 atoms): 16 s on 4 vCPUs (Intel Xeon).", "The learned potential PET-OMat, screening and relaxations of candidate slabs, 3 runs (at most 128 atoms): from 59 s (1 face) to 4.7 min (14 faces) on 16 vCPUs (Intel Xeon), summing to 7.3 min.", "r²SCAN single point, 14 runs: from 13 s (16 atoms, 105 k-points) to 2.3 min (32 atoms, 90 k-points, cell with vacuum) on 16 vCPUs (AMD EPYC), summing to 13 min.", "r²SCAN single point, 6 runs: from 7 s (8 atoms, 54 k-points) to 38 s (24 atoms, 9 k-points, cell with vacuum) on 4 vCPUs (AMD EPYC), summing to 2.1 min.", "r²SCAN relaxation in a fixed cell, 6 runs (cell with vacuum): from 26 s (24 atoms, 9 k-points, 6 steps) to 1.8 min (64 atoms, 8 k-points, 7 steps) on 16 vCPUs (AMD EPYC), summing to 6.0 min.", "r²SCAN single point with band energies, 3 runs (cell with vacuum): from 67 s (40 atoms, 9 k-points, bands at 20 k-points) to 2.9 min (64 atoms, 15 k-points, bands at 18 k-points) on 16 vCPUs (AMD EPYC), summing to 6.9 min.", "r²SCAN single point with band energies, 2 runs (8 atoms, bands at 1 k-point): 7 s (48 k-points) and 8 s (75 k-points) on 4 vCPUs (AMD EPYC).", "HSE06 single point with band energies (8 atoms, 75 k-points, bands at 5 k-points): 32 s on 16 vCPUs (AMD EPYC).", "HSE06 single point, 2 runs (cell with vacuum): 3.4 min (24 atoms, 4 k-points) and 29 min (48 atoms, 6 k-points) on 16 vCPUs (AMD EPYC).", "Together these used 18 vCPU-hours.", "These runs were for 5 cuts of its faces together."]}}